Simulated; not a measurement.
{"material": "amorphous Zr₇₃W₂₇", "nominal_atomic_percent": {"W": 27.0, "Zr": 73.0}, "how_its_cells_were_made": "The learned potential PET-MAD-S 1.6 cooled 6 melts of about 100 atoms (starting temperature 2100 to 2700 K) at 17 to 57 K/ps, with its pressure corrected to DFT's, to 45% of their starting temperature, and then to 300 K in a few ps. VASP, in r²SCAN at one k-point, without spin, then relaxed each glass's atoms and volume at 0 K. So fast a quench leaves more disorder than a real glass has, and the composition may really crystallise or unmix.", "cell": "Number 5 of 6. One cell's values scatter about the glass's.", "atoms_in_the_cell": {"W": 27, "Zr": 73}, "structure": {"method": "A learned potential's quench, relaxed in r²SCAN by VASP.", "cubic_cell_side_angstrom": 12.865, "positions_angstrom": {"W": [[11.63, 10.19, 3.17], [9.74, 5.84, 12.29], [2.19, 10.94, 8.81], [7.42, 6.08, 0.86], [4.25, 7.33, 4.09], [4.8, 6.17, 1.89], [6.21, 8.08, 5.8], [11.32, 7.98, 11.97], [8.12, 2.0, 8.79], [0.17, 3.87, 5.81], [3.78, 0.09, 8.7], [7.14, 4.5, 8.7], [12.43, 1.46, 6.4], [12.5, 8.63, 9.46], [8.42, 11.73, 12.16], [4.06, 12.28, 0.38], [2.82, 3.22, 9.52], [10.72, 9.08, 7.65], [12.05, 2.54, 1.28], [3.59, 7.95, 6.57], [6.15, 10.58, 0.09], [5.33, 4.74, 12.69], [8.74, 3.59, 4.32], [10.85, 3.23, 12.01], [2.25, 6.65, 2.23], [4.81, 5.01, 10.08], [9.0, 1.25, 11.19]], "Zr": [[12.0, 12.74, 2.48], [9.67, 7.53, 1.98], [5.72, 11.88, 2.61], [10.93, 1.45, 8.96], [11.01, 2.22, 4.11], [2.61, 12.39, 6.29], [2.73, 2.86, 6.77], [4.75, 1.23, 4.89], [8.3, 6.32, 6.86], [11.67, 0.34, 11.86], [6.73, 0.81, 0.45], [10.72, 5.59, 4.56], [8.91, 8.62, 4.72], [11.85, 8.41, 5.15], [0.01, 3.74, 8.51], [4.91, 5.38, 6.72], [3.76, 4.34, 4.06], [1.28, 8.14, 12.54], [1.46, 1.79, 4.04], [2.54, 3.98, 1.25], [12.48, 5.45, 0.46], [5.32, 2.45, 8.65], [7.58, 3.44, 11.73], [2.26, 5.79, 8.27], [0.36, 4.46, 3.14], [4.39, 10.16, 4.77], [3.76, 10.38, 11.23], [12.61, 6.0, 10.5], [4.2, 2.4, 11.85], [9.85, 4.34, 9.73], [1.56, 6.31, 5.25], [11.8, 6.4, 7.49], [10.05, 3.7, 6.86], [9.63, 7.45, 9.61], [2.7, 8.23, 9.58], [1.25, 10.79, 0.98], [1.79, 9.12, 3.92], [8.74, 12.09, 8.86], [9.51, 1.18, 1.17], [8.74, 11.01, 2.29], [8.45, 8.75, 12.61], [12.03, 11.49, 8.11], [5.28, 7.79, 12.29], [0.45, 10.74, 10.98], [6.58, 8.67, 2.54], [7.92, 9.45, 7.53], [7.19, 11.03, 5.05], [12.54, 7.65, 2.35], [5.98, 12.74, 10.56], [6.86, 3.29, 6.05], [7.78, 0.96, 3.73], [6.21, 12.82, 7.28], [7.09, 5.92, 3.94], [9.07, 1.0, 6.37], [4.17, 1.76, 2.13], [7.34, 6.28, 10.85], [2.41, 0.21, 11.13], [1.09, 0.93, 8.67], [6.47, 3.48, 2.31], [6.91, 9.74, 10.35], [1.49, 1.06, 0.87], [5.66, 7.42, 8.7], [0.15, 11.62, 5.17], [9.65, 4.23, 1.8], [2.56, 12.07, 3.11], [10.16, 11.4, 5.32], [4.83, 10.2, 7.95], [11.1, 10.44, 0.5], [3.81, 9.31, 1.62], [0.78, 3.01, 11.42], [1.12, 9.04, 7.04], [10.26, 10.33, 10.45], [2.76, 5.72, 11.81]]}}, "density": {"method": "The volume that VASP's r²SCAN gave after the learned potential's quench.", "known_error": "Against 31 measured amorphous metals it was 3% high on average, and its root-mean-square error in a change was 9%.", "g_per_cm3": 9.06}, "resistivity": {"method": "Calculated by the Kubo–Greenwood formula, in r²SCAN without spin, by our plane-wave PAW DFT code, at 500 eV on a shifted 3×3×3 mesh. The formula's delta function is broadened to a half-width of 0.1 eV at 1/e of its height. The conductivity is averaged over the axes. The structure is VASP's relaxed one, with no thermal motion, so the temperature enters only by the Fermi function. Spin–orbit coupling, localisation beyond the cell, and a real sample's impurities, voids and surfaces are left out.", "known_error": "It narrowly missed our bar on 93 measured amorphous metals with under 40% of Mn, Fe and Co. It was about 10% low on average, and the root-mean-square error of the logarithm was 26% (32% among films), against 53% for one constant. By a split made afterwards, the 71 that are based on transition metals give 21% against 28%, with 83% of clearly different pairs in the right order, where our bar is 85%. All ten that measure over 300 µΩ cm came out at 0.4 to 0.7 of that. Only one of the 93 held nitrogen, and none was a boride or phosphide of an early transition metal.", "cautions": ["Some of these results are doubtful; see the notes after them."], "at_300_k_microohm_cm": 140.0, "at_other_broadenings_microohm_cm": {"0.05 eV": 143.0, "0.2 eV": 135.0, "0.4 eV": 132.0}, "notes_on_the_results": {"cautions": ["In this cell, the program found no broadening at which the conductivity is level at 300 K.", "Among the checked alloys that were calculated at 100 to 200 µΩ cm, one constant did as well as this method (22%), so a small difference from another such alloy may not be real."]}}, "density_of_states": {"method": "Our sums over the same levels, in r²SCAN without spin, by our plane-wave PAW DFT code, each broadened by exp(−x²/s²) with s = 0.15 eV, and counting both spins.", "known_error": "It wasn't checked against measurements. A measured Sommerfeld coefficient is larger than the bare one, by the electrons' coupling to vibrations and spins.", "at_the_fermi_level_per_ev_and_atom": 1.1}, "run_times": ["r²SCAN ground state and Kubo–Greenwood sums in our DFT code (100 atoms): 389 s on 16 vCPUs (AMD EPYC)."]}